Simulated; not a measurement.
{"material": "amorphous SiO₂/largely crystalline HfO₂ with an oxide layer of 50% Hg and 50% Ta", "family": "dipole layers between amorphous silica and largely crystalline hafnia", "design": {"dopant": "Hg", "codopant": "Ta", "share": 50}, "added_cations_1e14_per_cm2": {"Hg": 3.63, "Ta": 3.63}, "method": "Learned potentials made this structure. NEP89 quenched the two films, and PET-MAD relaxed them, and then, with every mass set to 25 u, melted the middle of the stack at 5000 K, held it at 3200 K for 4.5 ps, cooled it to 1400 K in 9 ps and then to 100 K, and relaxed it. r²SCAN at 500 eV (PAW, Γ point, dipole correction) then relaxed it for up to 12 steps, towards 0.12 eV/Å. Atoms tagged 0 stayed where the potentials put them, and those tagged 2 moved as one body. The undoped stacks' and crystalline oxides' values were calculated beforehand in the DFT code, with the same PAW files. A threshold shift is the vacuum step of a blank, which is the same stack with a layer of HfO₂, less this stack's.", "check_against_measurements": "This method missed its check: for six elements, differences between mean shifts were 0.32 V off, where 0.25 was allowed and predicting no change gives 0.44. That supports a large change's direction, and not its size. The other quantities are unchecked. No measured shift was compared for Hg.", "limits": "There is no silicon channel, gate metal or fixed charge, and the layer was put at the interface by hand. The potentials have no explicit long-range electrostatics. PET-MAD's energies favour large dipoles more than r²SCAN's do, so it probably exaggerates differences between layers. The slab's free faces can set its gap. The melt's height is fixed by an assumed volume for each oxide, which the added thickness mostly repeats.", "note": "This is one small glass. Its step scatters from glass to glass by 0.6 to 1.2 V, depending on the layer, so only the mean of many is a prediction. A state's shares are as the DFT code divides it among the atoms, and another division would give other shares.", "zero_of_the_shifts": "The blank only adds HfO₂ to HfO₂, which should shift nothing, yet its vacuum step lies 0.26 ± 0.05 V from that of the stack with no layer, for an unknown cause. So the zero of these shifts is unsure by about that much, and those from the blank were mostly more negative than the measured ones.", "left_out_of_the_mean_because": "the gap was under 0.2 eV", "r2SCAN": {"vacuum_step_hafnia_less_silica_eV": 0.876, "slab_gap_eV": 0.071, "highest_filled_state_shares": {"O": 0.94, "Si": 0.0, "Hf": 0.06, "Ta": 0.0, "Hg": 0.0}, "lowest_empty_state_shares": {"O": 0.47, "Si": 0.01, "Hf": 0.0, "Ta": 0.03, "Hg": 0.49}, "threshold_shift_V": -2.782, "largest_force_left_eV_per_angstrom": 2.105, "dopants": {"Hg": {"effective_coordination_number": 2.26, "oxygen_bond_angstrom": 2.094, "share_of_its_oxygens_on_Si": 0.38, "share_of_its_oxygens_on_Hf": 0.38}, "Ta": {"effective_coordination_number": 4.47, "oxygen_bond_angstrom": 1.902, "share_of_its_oxygens_on_Si": 0.39, "share_of_its_oxygens_on_Hf": 0.44}}, "Si_O_Si_bridges": 42, "oxygens_on_one_Si": 12, "O_O_bonds": 0}, "structure_from_the_learned_potentials": {"cell_angstrom": [10.5, 10.5, 30.0], "elements": "O O O O O Si O Si O O O O Si O Si O Si O Si O O O O Si O Si Si Si O Si O O O Si O Si Si O Si Si O O Si O O Si O Si O O O O O O O Si Si O O O O Si O O O O O O Si O O Si O Hf O O O O Hf Hf O O Hf O O Hf O O Hf O Hf O O O O O Hf O Hf O O O O O O O Hf O O O Hf Hf Hf O O Hf O Hf Hf O O O Hf Hf Hf O O O O O O Hf Hf Hf O O Hf O O O O O O Hf Ta Hg O O Ta Ta Ta Hg Hg O O O Hg O O O O O O O O O", "tags": "0001011101010110011000000001011011100000001011011100110001011111101111011222212112112211212122221211222212212112211212122211112221121112111112121111111111111111111111", "positions_angstrom": [[1.98, 3.914, 8.184], [7.871, 2.614, 8.301], [5.545, 5.747, 6.805], [5.339, 8.368, 10.767], [4.013, 0.08, 6.225], [0.95, 1.822, 12.201], [3.725, 3.089, 10.784], [9.991, 4.524, 11.423], [9.98, 6.447, 5.424], [8.751, 0.314, 14.798], [4.756, 4.007, 8.573], [6.697, 0.548, 12.078], [0.583, 4.335, 8.913], [7.149, 9.938, 9.759], [4.081, 8.854, 11.701], [0.914, 9.46, 9.163], [7.845, 2.907, 6.686], [10.474, 3.099, 12.004], [2.04, 10.475, 9.798], [8.814, 4.104, 6.165], [8.344, 1.584, 5.851], [6.611, 7.559, 8.482], [1.002, 4.284, 5.77], [5.262, 9.753, 6.841], [1.362, 9.98, 6.649], [8.335, 0.04, 6.373], [10.143, 5.045, 6.264], [10.265, 0.863, 14.87], [5.351, 8.254, 6.218], [3.407, 8.496, 17.415], [0.272, 0.874, 13.302], [2.798, 0.661, 8.477], [9.65, 5.622, 12.535], [6.998, 0.863, 10.538], [2.294, 2.401, 12.861], [9.176, 7.733, 6.062], [5.084, 4.227, 7.004], [10.095, 8.07, 7.359], [2.203, 3.553, 6.595], [0.196, 9.522, 7.714], [6.27, 3.27, 6.436], [4.989, 9.603, 8.428], [5.503, 0.739, 13.156], [9.394, 0.018, 7.628], [8.472, 1.534, 10.514], [5.138, 3.373, 10.03], [2.123, 1.965, 6.29], [3.307, 6.208, 13.418], [10.141, 7.585, 15.552], [5.885, 1.892, 9.936], [6.756, 10.362, 6.712], [8.835, 9.25, 5.444], [3.602, 7.479, 12.418], [4.461, 10.004, 12.791], [10.26, 2.956, 9.086], [2.582, 0.539, 6.878], [6.294, 7.138, 6.935], [2.999, 9.524, 10.694], [7.734, 7.048, 6.254], [4.231, 6.246, 14.701], [8.645, 4.189, 10.538], [3.632, 3.145, 12.408], [4.87, 2.238, 12.962], [1.715, 6.37, 13.774], [1.317, 1.034, 10.81], [10.331, 5.324, 7.866], [6.02, 4.438, 10.831], [0.653, 5.04, 10.372], [8.761, 2.834, 9.624], [6.106, 0.595, 14.609], [3.7, 4.014, 6.187], [6.041, 8.815, 9.382], [10.384, 2.283, 15.661], [1.786, 7.294, 23.049], [5.283, 0.61, 24.576], [0.035, 0.924, 22.75], [5.282, 3.418, 24.514], [10.198, 2.518, 18.547], [8.786, 2.043, 23.044], [5.388, 1.164, 18.891], [2.832, 10.054, 17.568], [1.783, 0.611, 24.572], [3.577, 3.627, 20.362], [7.031, 0.182, 19.49], [5.287, 8.671, 24.522], [5.286, 7.295, 23.053], [4.174, 7.92, 18.682], [0.461, 10.235, 18.729], [3.536, 9.959, 24.148], [1.562, 7.271, 20.756], [0.037, 9.961, 24.146], [0.735, 10.322, 15.655], [3.535, 0.925, 22.756], [8.786, 5.858, 24.574], [5.281, 5.857, 24.576], [7.039, 8.703, 22.571], [2.402, 0.498, 19.581], [0.035, 6.177, 22.754], [8.984, 0.697, 18.757], [7.146, 7.755, 18.806], [1.784, 5.857, 24.57], [3.535, 6.178, 22.754], [1.782, 3.418, 24.509], [7.035, 6.178, 22.761], [6.948, 8.629, 15.812], [3.529, 3.447, 22.559], [0.033, 4.707, 24.138], [4.205, 10.44, 19.924], [0.035, 8.698, 22.568], [8.792, 4.951, 17.346], [0.112, 3.422, 20.424], [3.531, 4.708, 24.14], [5.284, 2.043, 23.047], [8.737, 2.57, 20.795], [1.976, 7.665, 17.39], [7.036, 9.961, 24.152], [8.868, 9.659, 17.364], [1.784, 2.042, 23.04], [7.224, 8.876, 20.471], [1.788, 8.669, 24.518], [8.784, 3.419, 24.513], [0.03, 3.449, 22.556], [0.264, 8.938, 17.016], [5.413, 6.446, 19.285], [0.159, 8.829, 20.467], [9.045, 10.044, 20.512], [7.033, 3.452, 22.561], [7.035, 0.928, 22.762], [8.787, 8.67, 24.526], [1.11, 4.656, 17.516], [5.246, 2.277, 20.96], [7.033, 4.708, 24.145], [6.836, 3.582, 20.446], [1.535, 6.142, 19.126], [8.806, 7.527, 20.878], [8.79, 0.612, 24.573], [8.672, 6.385, 18.818], [1.649, 9.968, 21.013], [7.296, 5.368, 19.744], [5.859, 6.146, 17.139], [1.752, 2.146, 20.822], [3.544, 8.701, 22.566], [5.637, 0.322, 17.112], [8.786, 7.297, 23.054], [7.262, 0.042, 16.097], [3.239, 1.133, 16.217], [4.279, 8.391, 16.068], [3.483, 2.261, 18.836], [10.144, 3.743, 16.935], [10.414, 6.317, 14.222], [5.756, 7.163, 15.624], [9.153, 8.749, 12.793], [3.657, 4.225, 16.922], [3.576, 4.736, 12.761], [1.84, 4.62, 20.498], [3.517, 2.939, 15.379], [6.468, 5.385, 12.533], [10.132, 5.225, 19.712], [5.12, 4.858, 20.653], [5.616, 7.588, 20.923], [10.366, 7.586, 18.673], [6.859, 6.405, 14.191], [8.018, 1.467, 17.154], [3.542, 5.287, 18.731], [6.314, 2.936, 18.708], [10.261, 4.8, 15.141]]}, "structure_after_r2SCAN": {"cell_angstrom": [10.5, 10.5, 30.0], "elements": "O O O O O Si O Si O O O O Si O Si O Si O Si O O O O Si O Si Si Si O Si O O O Si O Si Si O Si Si O O Si O O Si O Si O O O O O O O Si Si O O O O Si O O O O O O Si O O Si O Hf O O O O Hf Hf O O Hf O O Hf O O Hf O Hf O O O O O Hf O Hf O O O O O O O Hf O O O Hf Hf Hf O O Hf O Hf Hf O O O Hf Hf Hf O O O O O O Hf Hf Hf O O Hf O O O O O O Hf Ta Hg O O Ta Ta Ta Hg Hg O O O Hg O O O O O O O O O", "tags": "0001011101010110011000000001011011100000001011011100110001011111101111011222212112112211212122221211222212212112211212122211112221121112111112121111111111111111111111", "positions_angstrom": [[1.98, 3.914, 8.184], [7.871, 2.614, 8.301], [5.545, 5.747, 6.805], [5.311, 8.324, 10.74], [4.013, 0.08, 6.225], [0.861, 1.719, 12.146], [3.663, 2.825, 10.63], [10.02, 4.49, 11.421], [9.98, 6.447, 5.424], [8.581, -0.132, 14.532], [4.756, 4.007, 8.573], [6.609, 0.471, 12.012], [0.583, 4.335, 8.913], [7.188, 9.871, 9.749], [4.024, 8.771, 11.649], [0.914, 9.46, 9.163], [7.845, 2.907, 6.686], [10.459, 3.066, 12.029], [2.027, 10.483, 9.778], [8.814, 4.104, 6.165], [8.344, 1.584, 5.851], [6.611, 7.559, 8.482], [1.002, 4.284, 5.77], [5.262, 9.753, 6.841], [1.362, 9.98, 6.649], [8.335, 0.04, 6.373], [10.143, 5.045, 6.264], [10.136, 0.442, 14.673], [5.351, 8.254, 6.218], [3.064, 7.933, 17.26], [0.134, 0.695, 13.145], [2.798, 0.661, 8.477], [9.746, 5.602, 12.573], [6.984, 0.808, 10.49], [2.238, 2.196, 12.825], [9.176, 7.733, 6.062], [5.084, 4.227, 7.004], [10.095, 8.07, 7.359], [2.203, 3.553, 6.595], [0.196, 9.522, 7.714], [6.27, 3.27, 6.436], [4.989, 9.603, 8.428], [5.416, 0.638, 13.09], [9.394, 0.018, 7.628], [8.424, 1.554, 10.528], [5.091, 3.198, 9.941], [2.123, 1.965, 6.29], [3.292, 6.017, 13.176], [9.786, 7.198, 15.401], [5.849, 1.738, 9.785], [6.756, 10.362, 6.712], [8.835, 9.25, 5.444], [3.477, 7.358, 12.255], [4.425, 9.837, 12.814], [10.26, 2.956, 9.086], [2.582, 0.539, 6.878], [6.294, 7.138, 6.935], [2.981, 9.551, 10.697], [7.734, 7.048, 6.254], [4.487, 5.893, 14.236], [8.662, 4.205, 10.551], [3.524, 2.955, 12.243], [4.775, 2.119, 12.87], [1.833, 6.18, 13.901], [1.237, 1.045, 10.718], [10.331, 5.324, 7.866], [6.016, 4.098, 10.89], [0.679, 5.015, 10.384], [8.752, 2.841, 9.624], [6.047, 0.525, 14.54], [3.7, 4.014, 6.187], [6.034, 8.802, 9.372], [10.105, 1.764, 15.596], [1.494, 6.72, 22.922], [4.992, 0.037, 24.45], [-0.256, 0.35, 22.624], [4.991, 2.844, 24.388], [9.974, 2.028, 18.475], [8.495, 1.47, 22.917], [5.089, 0.668, 18.849], [2.404, 9.461, 17.373], [1.492, 0.037, 24.445], [3.302, 3.114, 20.287], [6.766, -0.348, 19.296], [4.996, 8.097, 24.396], [4.995, 6.721, 22.927], [3.87, 7.385, 18.502], [0.175, 9.799, 18.618], [3.245, 9.386, 24.022], [1.266, 6.752, 20.607], [-0.254, 9.388, 24.02], [0.517, 9.787, 15.376], [3.244, 0.352, 22.63], [8.494, 5.285, 24.447], [4.989, 5.284, 24.45], [6.748, 8.129, 22.445], [2.063, 0.001, 19.488], [-0.256, 5.604, 22.628], [8.72, 0.276, 18.749], [6.883, 7.279, 18.669], [1.492, 5.284, 24.443], [3.244, 5.604, 22.627], [1.49, 2.844, 24.383], [6.743, 5.605, 22.635], [6.683, 8.382, 15.797], [3.237, 2.874, 22.433], [-0.259, 4.133, 24.012], [3.88, 9.87, 19.711], [-0.256, 8.124, 22.442], [8.594, 4.514, 17.166], [-0.142, 2.959, 20.335], [3.24, 4.134, 24.014], [4.993, 1.47, 22.921], [8.456, 2.007, 20.598], [1.668, 7.082, 17.139], [6.745, 9.387, 24.026], [8.659, 9.397, 17.151], [1.493, 1.469, 22.914], [6.94, 8.358, 20.354], [1.497, 8.095, 24.391], [8.492, 2.846, 24.386], [-0.261, 2.875, 22.429], [0.034, 8.566, 16.924], [5.147, 5.928, 19.155], [-0.119, 8.31, 20.379], [8.768, 9.535, 20.387], [6.742, 2.878, 22.435], [6.744, 0.355, 22.636], [8.496, 8.096, 24.399], [0.888, 4.117, 17.472], [4.98, 1.73, 20.822], [6.742, 4.135, 24.019], [6.562, 3.091, 20.333], [1.276, 5.64, 18.981], [8.513, 6.994, 20.724], [8.499, 0.038, 24.447], [8.411, 5.915, 18.707], [1.363, 9.454, 20.906], [7.01, 4.834, 19.508], [5.631, 5.776, 16.895], [1.455, 1.639, 20.705], [3.252, 8.128, 22.44], [5.338, -0.03, 16.962], [8.495, 6.723, 22.928], [6.985, -0.179, 16.061], [2.902, 0.631, 16.156], [3.965, 7.894, 15.908], [3.196, 1.75, 18.737], [9.907, 3.247, 16.869], [10.526, 5.864, 14.31], [5.564, 6.914, 15.504], [8.164, 8.425, 13.694], [3.417, 3.693, 16.856], [3.35, 4.563, 12.447], [1.58, 4.119, 20.353], [3.573, 2.381, 15.322], [6.381, 5.403, 12.293], [9.864, 4.742, 19.579], [4.855, 4.333, 20.533], [5.325, 7.065, 20.761], [10.099, 7.156, 18.5], [6.845, 6.695, 13.764], [7.793, 1.196, 17.04], [3.301, 4.8, 18.607], [6.034, 2.431, 18.597], [10.309, 4.284, 15.087]]}, "run_times": ["melt and quench of 2 cells with the learned potential PET-MAD, 64 runs (166 atoms): 2,967 to 5,848 s each on 4 vCPUs (AMD EPYC, Intel Xeon).", "r²SCAN relaxation, 120 runs (166 atoms): 178 to 1,209 s each on 16 vCPUs (AMD EPYC, Intel Xeon).", "HSE06 single point, 3 runs (166 atoms): 631 to 930 s each on 16 vCPUs (AMD EPYC, Intel Xeon)."]}